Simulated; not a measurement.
{"formula": "CsMgI3", "space_group": "P6_3/mmc", "property": "relaxed structure and formation energy", "method": {"name": "r²SCAN+rVV10", "program": "our DFT code"}, "notes": ["A learned potential took the relaxation's first steps, and DFT finished it. No distortion of lower symmetry was looked for, except any that an order of spins or orbitals brings, so the crystal may be unstable against one.", "The values with spin–orbit coupling rest on a further run, with no atom moved. All the others leave it out. In our tests on six compounds, our DFT code and VASP differed by 0.01 eV per atom on average in the coupling's effect on the formation energy.", "The hull is built from a list of measured and predicted phases of these elements, in the same method. Most of those were relaxed by a learned potential and then loosely by DFT, which in a few left the potential's cell as it was.", "The formation energy is relative to bcc Cs, hcp Mg and solid I₂.", "The gap of a halide in r²SCAN+rVV10 is typically 25 to 35% too narrow, by our tests."], "caution": "Some of these results are doubtful; see the notes after them.", "values": {"formation_energy_eV_per_atom": -1.479, "energy_above_hull_meV_per_atom": 0, "cohesive_energy_eV_per_atom": 2.87, "band_gap_eV": 3.63, "gap_is_direct": false, "least_direct_gap_eV": 3.76, "density_g_per_cm3": 4.46, "volume_Å3_per_atom": 40.06, "magnetic_order": "none", "formation_energy_with_spin_orbit_eV_per_atom": -1.462, "band_gap_with_spin_orbit_eV": 3.54, "least_direct_gap_with_spin_orbit_eV": 3.59, "dimensions_of_bonding": 3, "is_polar": false, "nearest_neighbours_Å": {"Mg–I": 2.91, "Cs–I": 4.08}, "neighbours": {"Cs": "12 I (6 at 4.08 and 6 at 4.21 Å) [CsI₁₂ anticuboctahedron]", "Mg": "6 I at 2.91 Å [MgI₆ octahedron]", "I": "2 Mg at 2.91 Å (73° apart) and 4 Cs (2 at 4.08 and 2 at 4.21 Å)"}, "shortest_distances_of_other_pairs_Å": {"Mg–Mg": 3.47}, "lowest_mixture_of_other_formulas": [{"formula": "Cs3MgI5", "space_group": "I4/mcm", "share_of_atoms": 0.6, "formation_energy_eV_per_atom": -1.62, "structure_is_from": "Alexandria"}, {"formula": "MgI2", "space_group": "P-3m1", "share_of_atoms": 0.4, "formation_energy_eV_per_atom": -1.223, "structure_is_from": "the Materials Project"}], "energy_above_that_mixture_meV_per_atom": -17}, "measured": ["Measured: band gap 4.8 eV (CsNiCl3 type, approximate value)."], "structure": {"cell": {"a": 8.163, "c": 6.942}, "sites": [["Cs", "2c", "1/3", "2/3", 0.25], ["Mg", "2a", 0, 0, 0], ["I", "6h", 0.8347, 0.6694, 0.25]], "relaxed_in": "r²SCAN+rVV10", "before_relaxation": {"source": "a calculated one from the Open Quantum Materials Database", "space_group": "C2/m", "cell": {"a": 14.531, "b": 8.382, "c": 7.124, "beta": 92.6}, "sites": [["Cs", "4i", 0.3338, 0, 0.2509], ["Mg", "2a", 0, 0, 0], ["Mg", "2c", 0, 0, 0.5], ["I", "4i", 0.1614, 0, 0.7669], ["I", "8j", 0.0811, 0.2424, 0.2584]]}}, "notes_on_the_results": {"notes": ["The crystal's relaxation began in space group C2/m with 10 atoms in the primitive cell, and ended within 0.03 Å of the higher symmetry of space group P6_3/mmc.", "Through its 6 I, Mg shares faces with 2 Mg. That count leaves out Cs.", "Learned potentials relaxed some other structures of this formula and put them higher, and DFT didn't calculate them, so one may still be lower. The nearest is in space group Cmcm, and is estimated to lie about 40 meV per atom higher.", "The relaxed crystal is itself among the listed phases, one from the Materials Project, and the Materials Project or the COD lists a sample in that entry's space group, which needn't be the relaxed crystal's.", "No moments survive from a start with parallel spins.", "The band gap is indirect, from Γ to a point near k = (0, 0, 0.25). At their nearest, the two edges' k-points lie 0.23 Å⁻¹ apart. The least direct gap lies at a point near k = (0, 0, 0.24). Here k is in the reciprocal axes of the conventional cell."], "on_the_method": {"known_error": "On compounds with a large volume per atom in our tests, it missed measured formation enthalpies by 0.06 eV per atom and volumes by 1.7% on average. Its competing phases and elements may have used any of our builds. Put on one zero, their energies agreed within 0.13 meV per atom in nine of ten, but about one magnetic run in fifty ended in another state."}}, "run_times": {"relaxation_and_ground_state": ["The learned potential PET-MAD, first guess at the structure, which DFT may not use (10 atoms): 17 s on 4 vCPUs (AMD EPYC).", "Our DFT code, r²SCAN+rVV10 single point, 2 runs (10 atoms): 11 s (18 k-points) and 12 s (30 k-points, spin-polarised) on 4 vCPUs (Intel Xeon).", "Our DFT code, r²SCAN+rVV10 relaxation, 3 runs (10 atoms): from 10 s (90 k-points, 2 steps) to 11 s (30 k-points, 2 steps) on 16 vCPUs (Intel Xeon), summing to 32 s.", "Our DFT code, r²SCAN+rVV10 single point with band energies (10 atoms, 30 k-points, bands at 66 k-points): 18 s on 16 vCPUs (Intel Xeon).", "Our DFT code, r²SCAN+rVV10 single point with band energies (10 atoms, 30 k-points, bands at 23 k-points): 26 s on 4 vCPUs (Intel Xeon).", "Our DFT code, r²SCAN+rVV10+SOC single point with band energies (10 atoms, 18 k-points, bands at 11 k-points): 15 s on 16 vCPUs (Intel Xeon).", "Together these used 22 vCPU-minutes."]}}